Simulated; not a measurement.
{"formula": "RbHoGeS3", "space_group": "P2_1/m", "property": "refractive index and optical absorption", "method": {"name": "r²SCAN+rVV10 by independent particles, moved to HSE06's gap, without excitons, local fields, phonons or spin–orbit coupling", "program": "our DFT code", "known_error": "We have no test with 4f electrons held in the core, and in our tests on 54 other crystals with direct gaps over 1.2 eV, it missed the refractive index measured below the gap by 3% on average."}, "notes": ["The 4f electrons of Ho are held in the core, so every transition from or to them is missing, and the real crystal can absorb light below these onsets.", "The onsets share the error of HSE06's gap. In our tests on six semiconductors with 4f electrons in the core, HSE06's gap was narrower than the measured one, mostly an edge of absorption, by 0.35 eV on average and by up to 0.6.", "The remaining notes are on the crystal's structure and ground state.", "Ho is calculated as trivalent, with its 4f electrons held in the core, so their moment and levels are left out. Its PAW file is pslibrary's, regenerated with an added f projector that was set by agreement with VASP.", "The gap in r²SCAN+rVV10 is typically 20 to 30% too narrow, by our tests."], "caution": "Some of these results are doubtful; see the notes after them.", "structure": {"cell": {"a": 8.394, "b": 3.865, "c": 10.75, "beta": 109.98}, "sites": [["Rb", "2e", 0.2359, 0.25, 0.2785], ["Ho", "2e", 0.6365, 0.25, 0.1542], ["Ge", "2e", 0.1322, 0.25, 0.5607], ["S", "2e", 0.1163, 0.25, 0.7709], ["S", "2e", 0.5995, 0.25, 0.8969], ["S", "2e", 0.6708, 0.25, 0.4178]], "relaxed_in": "r²SCAN+rVV10", "starting_structure": "a calculated one from the Open Quantum Materials Database"}, "values": {"refractive_index_at_long_wavelengths": 2.44, "electronic_permittivity": 5.98, "refractive_index_at_589_nm": 2.72, "refractive_index_at_589_nm_by_polarisation": {"at 21° from c": 2.35, "at 41° from a": 2.58, "along b": 3.2}, "birefringence_at_long_wavelengths": 0.435, "birefringence_at_589_nm": 0.851, "abbe_number": null, "onset_of_direct_absorption_at_1_per_μm_eV": 1.87, "onset_above_band_gap_eV": 0.12, "onset_of_direct_absorption_at_10_per_μm_eV": 2.64, "direct_absorption_at_589_nm_per_μm": 4.2, "efficiency_of_an_ideal_solar_cell_0.5_μm_thick_by_direct_absorption_percent": 22.6}, "ground_state": {"method": "r²SCAN+rVV10", "program": "our DFT code", "energy_above_hull_meV_per_atom": 36, "magnetic_order_without_4f_moments": "none"}, "notes_on_the_results": {"notes": ["Every transition is moved up by 0.38 eV, which makes the least direct gap 1.84 eV, as in HSE06. The band gap in HSE06 is 1.75 eV, and without phonons nothing is absorbed between the two.", "The transition across r²SCAN+rVV10's least direct gap, at Γ, is weak: its Kane energy 2|p|²/m is 0.42 eV, as a mean over polarisations. The first transition at that point whose mean Kane energy is 1 eV or more lies 1.29 eV higher.", "Some polarisation reaches 1 per μm at 1.84 eV, and at 2.98 eV all of them do, a spread of 1.14 eV. The first polarisation lies at 33° from a and the last along c, 79° apart.", "Up to 9 eV, the mean ε₂, smoothed by 0.1 eV, has 5 peaks, of which the lowest in energy and the most prominent are 0.91 at 2.1 eV, 5.9 at 2.8 eV, 7.2 at 4.3 eV and 7.4 at 7.2 eV.", "Light of 589 nm lies above the direct gap, so the index there is the real part of a complex one, which we haven't tested and which can change fast with the wavelength. The mean index rises by 0.3587 from 656 to 486 nm, for an Abbe number of 4.8, which doesn't count, since the crystal absorbs at or near those wavelengths.", "Sunlight (AM1.5G) offers 21.2 mA/cm² above the band gap of 1.75 eV, of which a film 500 nm thick on a mirror, with no reflection at its front, absorbs 17.0 by direct transitions. With only the radiative loss of a perfect absorber with that gap, a film's efficiency would be 22.6%."]}, "run_times": {"this_property": ["Our DFT code, HSE06 single point with band energies, 2 runs (12 atoms, 48 k-points): 2.9 min (bands at 1 k-point) and 3.2 min (bands at 3 k-points) on 16 vCPUs (Intel Xeon).", "Our DFT code, r²SCAN+rVV10 single point with independent-particle optics (12 atoms, 48 k-points, 121 bands, k·p interpolation between the k-points): 97 s on 4 vCPUs (Intel Xeon).", "Our DFT code, r²SCAN+rVV10 single point with independent-particle optics (12 atoms, 48 k-points, 1 k-point for the optics, 29 empty bands): 66 s on 4 vCPUs (Intel Xeon).", "Together these used 1.8 vCPU-hours."]}}